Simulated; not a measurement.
{"material": "amorphous Ca₀.₉Hf₀.₁O₁.₁ on GaN", "family": "amorphous insulators on GaN and silicon carbide", "design": {"channel": "GaN", "host": "Ca", "guest": "Hf", "share": 0.1, "nitrogen": 0}, "what": "one periodic stack of amorphous Ca₀.₉Hf₀.₁O₁.₁ and GaN(0001), with two interfaces", "formula": "Ca50Ga120Hf5H18N120O69", "method": "Quenched from the melt with the learned potential PET-MAD, and partly relaxed in r²SCAN with the channel's inner planes held. The barriers use this stack's line-up, HSE06 edges for the channel, and dielectric-dependent PBE0 edges for the vibrating glass. The channel is two mirrored halves, whose backs are capped with hydrogen and face each other across a gap.", "check_against_measurements": {"summary": "Barriers for holes were compared with 18 photoemission values from three groups, mostly of simple oxides on GaN. A change of insulator within one group's values was 0.63 eV off, against 1.03 eV for predicting no change, but among the metal oxides alone it was hardly better than predicting no change. Barriers for electrons failed the same check (1.6 eV off, no better than no change), and oxynitrides, the interface's own dipole and the other properties are unchecked.", "properties": {"barrier for holes": {"bar": "missed, with an error in a change of 0.63 eV, where 0.5 was allowed and predicting no change gives 1.03", "least_change_taken_as_resolved": "0.65 eV"}}, "failed": {"barrier for electrons": "an error in a change of 1.63 eV, against a bar of 0.50 and 1.60 for predicting no change"}}, "known_limit": "Against 12 measured cases on GaN and SiC, ten of this method's conduction edges were within about 0.8 eV, as often high as low. MgO's was about 3 eV too low, and that of an oxide of Al and Ti 1.5 eV too high. So a change in the barrier for electrons between insulators was no better than predicting none.", "caveats": ["By our own rule, a cell is partly crystallised if its cations' strongest Bragg peak is over half a perfect crystal's. Glassy ones have 0.15 to 0.4 of it, and some lie between.", "The hybrid's gaps of these glasses can miss those of real films by about 2 eV either way. Silica's is 9.9 eV against a measured 8.9 (Afanas'ev and Stesmans, 2000), and MgO's barriers on GaN are 2.3 eV for holes and 0.1 for electrons, against a measured 1.2 and 2.8 (Supardan and colleagues, 2019)."], "quench_ps": 13.8, "partly_crystallised": false, "strongest_bragg_peak_of_the_cations": 0.415, "barriers_ev": {"electrons": 0.513, "holes": 1.249}, "r2scan_gap_at_one_k_point_ev": 1.985, "largest_force_left_ev_angstrom": 0.108, "structure_from_learned_potential": {"lattice_angstrom": [[9.567, 5.524, 0.0], [-9.567, 5.524, 0.0], [0.0, 0.0, 51.597]], "sites_fractional": [["Ga", 0.9991, 0.5116, 0.5452], ["Ga", 0.1847, 0.8381, 0.5462], ["Ga", 0.9965, 0.9861, 0.5461], ["Ga", 0.1675, 0.3332, 0.5377], ["Ga", 0.3305, 0.6544, 0.5459], ["Ga", 0.3329, 0.178, 0.5462], ["Ga", 0.5185, 0.5049, 0.546], ["Ga", 0.666, 0.8441, 0.5451], ["Ga", 0.5006, 0.9995, 0.5368], ["Ga", 0.6627, 0.3198, 0.5461], ["Ga", 0.8339, 0.6663, 0.5371], ["Ga", 0.8497, 0.1709, 0.5456], ["N", 0.1718, 0.6674, 0.5319], ["N", 0.338, 0.0124, 0.5312], ["N", 0.159, 0.1597, 0.5316], ["N", 0.3437, 0.4954, 0.5314], ["N", 0.4917, 0.8259, 0.5309], ["N", 0.5045, 0.3334, 0.5321], ["N", 0.6716, 0.6787, 0.5308], ["N", 0.8389, 0.0004, 0.5318], ["N", 0.6764, 0.1622, 0.5311], ["N", 0.8248, 0.4924, 0.5311], ["N", 0.0108, 0.8285, 0.5312], ["N", 0.0053, 0.3459, 0.531], ["Ga", 0.1675, 0.667, 0.4943], ["Ga", 0.3319, 0.0016, 0.4932], ["Ga", 0.1658, 0.1639, 0.4933], ["Ga", 0.3364, 0.5012, 0.4933], ["Ga", 0.4989, 0.8304, 0.493], ["Ga", 0.5005, 0.3332, 0.4944], ["Ga", 0.6654, 0.668, 0.4929], ["Ga", 0.8342, 0.0001, 0.4942], ["Ga", 0.6698, 0.1682, 0.4931], ["Ga", 0.8322, 0.4971, 0.4931], ["Ga", 0.0032, 0.8347, 0.4932], ["Ga", 0.999, 0.3349, 0.4931], ["N", 0.0, 0.5, 0.481], ["N", 0.1667, 0.8333, 0.481], ["N", 0.0, 0.0, 0.481], ["N", 0.1667, 0.3333, 0.481], ["N", 0.3333, 0.6667, 0.481], ["N", 0.3333, 0.1667, 0.481], ["N", 0.5, 0.5, 0.481], ["N", 0.6667, 0.8333, 0.481], ["N", 0.5, 0.0, 0.481], ["N", 0.6667, 0.3333, 0.481], ["N", 0.8333, 0.6667, 0.481], ["N", 0.8333, 0.1667, 0.481], ["Ga", 0.0, 0.5, 0.4431], ["Ga", 0.1667, 0.8333, 0.4431], ["Ga", 0.0, 0.0, 0.4431], ["Ga", 0.1667, 0.3333, 0.4431], ["Ga", 0.3333, 0.6667, 0.4431], ["Ga", 0.3333, 0.1667, 0.4431], ["Ga", 0.5, 0.5, 0.4431], ["Ga", 0.6667, 0.8333, 0.4431], ["Ga", 0.5, 0.0, 0.4431], ["Ga", 0.6667, 0.3333, 0.4431], ["Ga", 0.8333, 0.6667, 0.4431], ["Ga", 0.8333, 0.1667, 0.4431], ["N", 0.1667, 0.6667, 0.4307], ["N", 0.3333, 1.0, 0.4307], ["N", 0.1667, 0.1667, 0.4307], ["N", 0.3333, 0.5, 0.4307], ["N", 0.5, 0.8333, 0.4307], ["N", 0.5, 0.3333, 0.4307], ["N", 0.6667, 0.6667, 0.4307], ["N", 0.8333, 1.0, 0.4307], ["N", 0.6667, 0.1667, 0.4307], ["N", 0.8333, 0.5, 0.4307], ["N", 0.0, 0.8333, 0.4307], ["N", 1.0, 0.3333, 0.4307], ["Ga", 0.1667, 0.6667, 0.3928], ["Ga", 0.3333, 1.0, 0.3928], ["Ga", 0.1667, 0.1667, 0.3928], ["Ga", 0.3333, 0.5, 0.3928], ["Ga", 0.5, 0.8333, 0.3928], ["Ga", 0.5, 0.3333, 0.3928], ["Ga", 0.6667, 0.6667, 0.3928], ["Ga", 0.8333, 1.0, 0.3928], ["Ga", 0.6667, 0.1667, 0.3928], ["Ga", 0.8333, 0.5, 0.3928], ["Ga", 0.0, 0.8333, 0.3928], ["Ga", 1.0, 0.3333, 0.3928], ["N", 0.0, 0.5, 0.3804], ["N", 0.1667, 0.8333, 0.3804], ["N", 0.0, 0.0, 0.3804], ["N", 0.1667, 0.3333, 0.3804], ["N", 0.3333, 0.6667, 0.3804], ["N", 0.3333, 0.1667, 0.3804], ["N", 0.5, 0.5, 0.3804], ["N", 0.6667, 0.8333, 0.3804], ["N", 0.5, 0.0, 0.3804], ["N", 0.6667, 0.3333, 0.3804], ["N", 0.8333, 0.6667, 0.3804], ["N", 0.8333, 0.1667, 0.3804], ["Ga", 0.0, 0.5, 0.3424], ["Ga", 0.1667, 0.8333, 0.3424], ["Ga", 0.0, 0.0, 0.3424], ["Ga", 0.1667, 0.3333, 0.3424], ["Ga", 0.3333, 0.6667, 0.3424], ["Ga", 0.3333, 0.1667, 0.3424], ["Ga", 0.5, 0.5, 0.3424], ["Ga", 0.6667, 0.8333, 0.3424], ["Ga", 0.5, 0.0, 0.3424], ["Ga", 0.6667, 0.3333, 0.3424], ["Ga", 0.8333, 0.6667, 0.3424], ["Ga", 0.8333, 0.1667, 0.3424], ["N", 0.1667, 0.6667, 0.33], ["N", 0.3333, 1.0, 0.33], ["N", 0.1667, 0.1667, 0.33], ["N", 0.3333, 0.5, 0.33], ["N", 0.5, 0.8333, 0.33], ["N", 0.5, 0.3333, 0.33], ["N", 0.6667, 0.6667, 0.33], ["N", 0.8333, 1.0, 0.33], ["N", 0.6667, 0.1667, 0.33], ["N", 0.8333, 0.5, 0.33], ["N", 0.0, 0.8333, 0.33], ["N", 1.0, 0.3333, 0.33], ["H", 0.3333, 1.0, 0.3103], ["H", 0.1667, 0.1667, 0.3103], ["H", 0.3333, 0.5, 0.3103], ["H", 0.5, 0.8333, 0.3103], ["H", 0.6667, 0.6667, 0.3103], ["H", 0.6667, 0.1667, 0.3103], ["H", 0.8333, 0.5, 0.3103], ["H", 0.0, 0.8333, 0.3103], ["H", 1.0, 0.3333, 0.3103], ["Ga", 0.9985, 0.4997, 0.9998], ["Ga", 0.1696, 0.83, 0.0001], ["Ga", 0.9979, 0.0006, 0.0001], ["Ga", 0.1654, 0.3295, 0.9999], ["Ga", 0.334, 0.6648, 0.9988], ["Ga", 0.3299, 0.1627, 0.9991], ["Ga", 0.4981, 0.4968, 0.0], ["Ga", 0.6651, 0.8318, 0.9987], ["Ga", 0.4979, 0.9947, 0.9991], ["Ga", 0.6646, 0.3315, 0.9999], ["Ga", 0.8303, 0.6607, 0.9994], ["Ga", 0.8318, 0.1645, 0.0005], ["N", 0.1677, 0.6632, 0.0124], ["N", 0.3341, 0.9982, 0.0123], ["N", 0.165, 0.1636, 0.0128], ["N", 0.3317, 0.4984, 0.0122], ["N", 0.4994, 0.83, 0.0121], ["N", 0.4969, 0.3297, 0.0124], ["N", 0.6664, 0.6661, 0.0117], ["N", 0.8297, 0.9962, 0.0125], ["N", 0.6631, 0.1632, 0.0121], ["N", 0.8317, 0.4975, 0.0127], ["N", 0.9993, 0.8307, 0.0113], ["N", 0.999, 0.3325, 0.0123], ["Ga", 0.1672, 0.6661, 0.0501], ["Ga", 0.3339, 0.0002, 0.05], ["Ga", 0.1668, 0.1664, 0.0502], ["Ga", 0.3332, 0.5002, 0.0499], ["Ga", 0.5, 0.8329, 0.0499], ["Ga", 0.4995, 0.3327, 0.05], ["Ga", 0.6669, 0.667, 0.0498], ["Ga", 0.8326, 0.9992, 0.0501], ["Ga", 0.666, 0.1661, 0.0499], ["Ga", 0.8332, 0.4997, 0.0502], ["Ga", 0.9999, 0.8329, 0.0497], ["Ga", 0.0001, 0.3335, 0.05], ["N", 0.0, 0.5, 0.0627], ["N", 0.1667, 0.8333, 0.0627], ["N", 0.0, 0.0, 0.0627], ["N", 0.1667, 0.3333, 0.0627], ["N", 0.3333, 0.6667, 0.0627], ["N", 0.3333, 0.1667, 0.0627], ["N", 0.5, 0.5, 0.0627], ["N", 0.6667, 0.8333, 0.0627], ["N", 0.5, 0.0, 0.0627], ["N", 0.6667, 0.3333, 0.0627], ["N", 0.8333, 0.6667, 0.0627], ["N", 0.8333, 0.1667, 0.0627], ["Ga", 0.0, 0.5, 0.1007], ["Ga", 0.1667, 0.8333, 0.1007], ["Ga", 0.0, 0.0, 0.1007], ["Ga", 0.1667, 0.3333, 0.1007], ["Ga", 0.3333, 0.6667, 0.1007], ["Ga", 0.3333, 0.1667, 0.1007], ["Ga", 0.5, 0.5, 0.1007], ["Ga", 0.6667, 0.8333, 0.1007], ["Ga", 0.5, 0.0, 0.1007], ["Ga", 0.6667, 0.3333, 0.1007], ["Ga", 0.8333, 0.6667, 0.1007], ["Ga", 0.8333, 0.1667, 0.1007], ["N", 0.1667, 0.6667, 0.1131], ["N", 0.3333, 1.0, 0.1131], ["N", 0.1667, 0.1667, 0.1131], ["N", 0.3333, 0.5, 0.1131], ["N", 0.5, 0.8333, 0.1131], ["N", 0.5, 0.3333, 0.1131], ["N", 0.6667, 0.6667, 0.1131], ["N", 0.8333, 1.0, 0.1131], ["N", 0.6667, 0.1667, 0.1131], ["N", 0.8333, 0.5, 0.1131], ["N", 0.0, 0.8333, 0.1131], ["N", 1.0, 0.3333, 0.1131], ["Ga", 0.1667, 0.6667, 0.151], ["Ga", 0.3333, 1.0, 0.151], ["Ga", 0.1667, 0.1667, 0.151], ["Ga", 0.3333, 0.5, 0.151], ["Ga", 0.5, 0.8333, 0.151], ["Ga", 0.5, 0.3333, 0.151], ["Ga", 0.6667, 0.6667, 0.151], ["Ga", 0.8333, 1.0, 0.151], ["Ga", 0.6667, 0.1667, 0.151], ["Ga", 0.8333, 0.5, 0.151], ["Ga", 0.0, 0.8333, 0.151], ["Ga", 1.0, 0.3333, 0.151], ["N", 0.0, 0.5, 0.1634], ["N", 0.1667, 0.8333, 0.1634], ["N", 0.0, 0.0, 0.1634], ["N", 0.1667, 0.3333, 0.1634], ["N", 0.3333, 0.6667, 0.1634], ["N", 0.3333, 0.1667, 0.1634], ["N", 0.5, 0.5, 0.1634], ["N", 0.6667, 0.8333, 0.1634], ["N", 0.5, 0.0, 0.1634], ["N", 0.6667, 0.3333, 0.1634], ["N", 0.8333, 0.6667, 0.1634], ["N", 0.8333, 0.1667, 0.1634], ["Ga", 0.0, 0.5, 0.2013], ["Ga", 0.1667, 0.8333, 0.2013], ["Ga", 0.0, 0.0, 0.2013], ["Ga", 0.1667, 0.3333, 0.2013], ["Ga", 0.3333, 0.6667, 0.2013], ["Ga", 0.3333, 0.1667, 0.2013], ["Ga", 0.5, 0.5, 0.2013], ["Ga", 0.6667, 0.8333, 0.2013], ["Ga", 0.5, 0.0, 0.2013], ["Ga", 0.6667, 0.3333, 0.2013], ["Ga", 0.8333, 0.6667, 0.2013], ["Ga", 0.8333, 0.1667, 0.2013], ["N", 0.1667, 0.6667, 0.2137], ["N", 0.3333, 1.0, 0.2137], ["N", 0.1667, 0.1667, 0.2137], ["N", 0.3333, 0.5, 0.2137], ["N", 0.5, 0.8333, 0.2137], ["N", 0.5, 0.3333, 0.2137], ["N", 0.6667, 0.6667, 0.2137], ["N", 0.8333, 1.0, 0.2137], ["N", 0.6667, 0.1667, 0.2137], ["N", 0.8333, 0.5, 0.2137], ["N", 0.0, 0.8333, 0.2137], ["N", 1.0, 0.3333, 0.2137], ["H", 0.3333, 1.0, 0.2335], ["H", 0.1667, 0.1667, 0.2335], ["H", 0.3333, 0.5, 0.2335], ["H", 0.5, 0.8333, 0.2335], ["H", 0.6667, 0.6667, 0.2335], ["H", 0.6667, 0.1667, 0.2335], ["H", 0.8333, 0.5, 0.2335], ["H", 0.0, 0.8333, 0.2335], ["H", 1.0, 0.3333, 0.2335], ["O", 0.6396, 0.8819, 0.5783], ["Ca", 0.5215, 0.6712, 0.6024], ["Ca", 0.4897, 0.3251, 0.9414], ["O", 0.4875, 0.4473, 0.8592], ["O", 0.83, 0.1622, 0.9651], ["Ca", 0.3435, 0.5646, 0.8827], ["Ca", 0.1998, 0.3408, 0.6063], ["Hf", 0.0264, 0.9514, 0.882], ["O", 0.3414, 0.8191, 0.9153], ["O", 0.988, 0.0009, 0.9643], ["Ca", 0.0065, 0.2917, 0.8858], ["Ca", 0.6755, 0.8969, 0.8772], ["Ca", 0.5259, 0.0057, 0.601], ["O", 0.6441, 0.2127, 0.7273], ["O", 0.8539, 0.6839, 0.6827], ["Ca", 0.8507, 0.003, 0.6021], ["Ca", 0.1777, 0.6624, 0.6025], ["Hf", 0.6826, 0.5675, 0.8738], ["Ca", 0.3277, 0.4857, 0.9405], ["Hf", 0.2367, 0.0081, 0.8314], ["Ca", 0.1706, 0.6549, 0.9389], ["O", 0.2131, 0.9886, 0.6805], ["O", 0.13, 0.9519, 0.9127], ["O", 0.8628, 0.3336, 0.6793], ["O", 0.7687, 0.1275, 0.856], ["O", 0.9728, 0.5535, 0.5786], ["O", 0.9218, 0.2051, 0.5784], ["O", 0.06, 0.7772, 0.6284], ["O", 0.0164, 0.5557, 0.8119], ["O", 0.4937, 0.167, 0.9137], ["Ca", 0.335, 0.8747, 0.8737], ["Ca", 0.1181, 0.773, 0.7077], ["O", 0.0708, 0.4385, 0.6259], ["O", 0.6448, 0.9862, 0.9144], ["O", 0.1582, 0.4779, 0.9123], ["O", 0.9615, 0.0693, 0.9016], ["Ca", 0.6587, 0.6535, 0.9415], ["Ca", 0.6574, 0.1791, 0.8864], ["O", 0.6977, 0.2496, 0.8068], ["Ca", 0.0089, 0.835, 0.9494], ["Ca", 0.8802, 0.3525, 0.8327], ["O", 0.4572, 0.7758, 0.858], ["O", 0.6414, 0.2555, 0.5794], ["O", 0.4981, 0.4966, 0.9647], ["Ca", 0.8592, 0.3446, 0.6019], ["O", 0.4951, 0.9749, 0.9629], ["Ca", 0.2858, 0.8955, 0.7793], ["O", 0.306, 0.8977, 0.7343], ["O", 0.9822, 0.5441, 0.7282], ["Hf", 0.6348, 0.8927, 0.6523], ["Ca", 0.3174, 0.8953, 0.6548], ["Ca", 0.5618, 0.0132, 0.8252], ["O", 0.9966, 0.5079, 0.9641], ["Ca", 0.0487, 0.5599, 0.7693], ["Ca", 0.6704, 0.1573, 0.7672], ["Ca", 0.9641, 0.5678, 0.6536], ["Ca", 0.8229, 0.4792, 0.9382], ["O", 0.1813, 0.3558, 0.6777], ["Ca", 0.862, 0.6747, 0.6021], ["O", 0.3183, 0.8833, 0.8249], ["Ca", 0.5186, 0.3366, 0.604], ["O", 0.817, 0.7827, 0.8717], ["O", 0.1133, 0.852, 0.8605], ["Ca", 0.2529, 0.6502, 0.8213], ["Ca", 0.9896, 0.9024, 0.6582], ["O", 0.8181, 0.9872, 0.6753], ["Ca", 0.8294, 0.0085, 0.9396], ["Ca", 0.0758, 0.4554, 0.7], ["Ca", 0.6601, 0.1615, 0.9431], ["Ca", 0.3312, 0.9922, 0.9388], ["Ca", 0.6343, 0.552, 0.6573], ["O", 0.5421, 0.3293, 0.6789], ["O", 0.3198, 0.1512, 0.9636], ["O", 0.517, 0.685, 0.9137], ["Ca", 0.7315, 0.7995, 0.7033], ["O", 0.0983, 0.8962, 0.8051], ["O", 0.3086, 0.217, 0.5798], ["O", 0.7282, 0.8022, 0.6286], ["O", 0.557, 0.7095, 0.674], ["Ca", 0.4571, 0.8182, 0.7485], ["O", 0.5984, 0.5406, 0.5784], ["Ca", 0.4271, 0.0862, 0.7076], ["O", 0.545, 0.0043, 0.6754], ["O", 0.4082, 0.4495, 0.6306], ["Ca", 0.1597, 0.1591, 0.9383], ["O", 0.4242, 0.1017, 0.6266], ["O", 0.1577, 0.4317, 0.8501], ["O", 0.2675, 0.6728, 0.777], ["O", 0.263, 0.8711, 0.5788], ["O", 0.4561, 0.1121, 0.8553], ["O", 0.7239, 0.0836, 0.6287], ["O", 0.177, 0.8221, 0.9646], ["O", 0.3478, 0.6738, 0.9623], ["Ca", 0.6299, 0.2199, 0.6532], ["Ca", 0.3226, 0.5719, 0.6586], ["Ca", 0.1924, 0.0087, 0.6043], ["O", 0.5144, 0.9648, 0.7821], ["Ca", 0.3787, 0.222, 0.8848], ["O", 0.338, 0.1968, 0.8138], ["O", 0.0914, 0.125, 0.6314], ["O", 0.6573, 0.832, 0.9619], ["O", 0.8406, 0.309, 0.9125], ["O", 0.1769, 0.6599, 0.6769], ["Ca", 0.2993, 0.2413, 0.663], ["Ca", 0.7286, 0.0932, 0.704], ["Ca", 0.7578, 0.4199, 0.7071], ["O", 0.1638, 0.1116, 0.8592], ["Hf", 0.4981, 0.8265, 0.9372], ["O", 0.664, 0.3335, 0.9644], ["O", 0.3099, 0.5937, 0.5796], ["O", 0.6693, 0.9137, 0.7304], ["O", 0.6866, 0.5163, 0.9093], ["Ca", 0.9652, 0.7025, 0.8301], ["O", 0.1633, 0.3219, 0.9645], ["O", 0.4439, 0.8019, 0.6304], ["Ca", 0.2603, 0.3162, 0.8367], ["O", 0.7694, 0.4909, 0.8511], ["Ca", 0.9763, 0.2272, 0.6547], ["Ca", 0.9987, 0.3384, 0.9446], ["Ca", 0.5588, 0.3073, 0.8282], ["O", 0.8283, 0.6528, 0.9631], ["O", 0.754, 0.4687, 0.6282], ["O", 0.9745, 0.9199, 0.5794], ["O", 0.3234, 0.3267, 0.9133]]}, "structure_after_r2scan": {"lattice_angstrom": [[9.567, 5.524, 0.0], [-9.567, 5.524, 0.0], [0.0, 0.0, 51.597]], "sites_fractional": [["Ga", 0.9961, 0.5109, 0.5453], ["Ga", 0.1822, 0.8391, 0.5463], ["Ga", 0.9933, 0.9862, 0.5462], ["Ga", 0.1666, 0.3333, 0.5382], ["Ga", 0.3269, 0.6539, 0.546], ["Ga", 0.3297, 0.1778, 0.5463], ["Ga", 0.5161, 0.5059, 0.5462], ["Ga", 0.6633, 0.8436, 0.5454], ["Ga", 0.5001, 0.9997, 0.5372], ["Ga", 0.6592, 0.3196, 0.546], ["Ga", 0.8337, 0.6665, 0.5376], ["Ga", 0.8479, 0.1718, 0.5457], ["N", 0.169, 0.6679, 0.5321], ["N", 0.3373, 0.0125, 0.5314], ["N", 0.1567, 0.1595, 0.5315], ["N", 0.3419, 0.4965, 0.5316], ["N", 0.4895, 0.8257, 0.531], ["N", 0.5017, 0.3342, 0.5322], ["N", 0.671, 0.6785, 0.5312], ["N", 0.836, 0.0009, 0.532], ["N", 0.675, 0.1632, 0.5312], ["N", 0.8225, 0.4922, 0.5311], ["N", 0.0089, 0.8297, 0.5314], ["N", 0.0044, 0.3458, 0.5313], ["Ga", 0.1672, 0.667, 0.4944], ["Ga", 0.3319, 0.0018, 0.4934], ["Ga", 0.1652, 0.164, 0.4935], ["Ga", 0.3362, 0.5012, 0.4935], ["Ga", 0.4985, 0.8304, 0.4931], ["Ga", 0.5002, 0.3335, 0.4945], ["Ga", 0.6655, 0.6682, 0.4933], ["Ga", 0.8339, 0.0002, 0.4944], ["Ga", 0.6697, 0.1682, 0.4933], ["Ga", 0.8318, 0.4972, 0.4932], ["Ga", 0.0031, 0.8347, 0.4934], ["Ga", 0.9992, 0.3351, 0.4933], ["N", 0.0, 0.5, 0.481], ["N", 0.1667, 0.8333, 0.481], ["N", 0.0, 0.0, 0.481], ["N", 0.1667, 0.3333, 0.481], ["N", 0.3333, 0.6667, 0.481], ["N", 0.3333, 0.1667, 0.481], ["N", 0.5, 0.5, 0.481], ["N", 0.6667, 0.8333, 0.481], ["N", 0.5, 0.0, 0.481], ["N", 0.6667, 0.3333, 0.481], ["N", 0.8333, 0.6667, 0.481], ["N", 0.8333, 0.1667, 0.481], ["Ga", 0.0, 0.5, 0.4431], ["Ga", 0.1667, 0.8333, 0.4431], ["Ga", 0.0, 0.0, 0.4431], ["Ga", 0.1667, 0.3333, 0.4431], ["Ga", 0.3333, 0.6667, 0.4431], ["Ga", 0.3333, 0.1667, 0.4431], ["Ga", 0.5, 0.5, 0.4431], ["Ga", 0.6667, 0.8333, 0.4431], ["Ga", 0.5, 0.0, 0.4431], ["Ga", 0.6667, 0.3333, 0.4431], ["Ga", 0.8333, 0.6667, 0.4431], ["Ga", 0.8333, 0.1667, 0.4431], ["N", 0.1667, 0.6667, 0.4307], ["N", 0.3333, 1.0, 0.4307], ["N", 0.1667, 0.1667, 0.4307], ["N", 0.3333, 0.5, 0.4307], ["N", 0.5, 0.8333, 0.4307], ["N", 0.5, 0.3333, 0.4307], ["N", 0.6667, 0.6667, 0.4307], ["N", 0.8333, 1.0, 0.4307], ["N", 0.6667, 0.1667, 0.4307], ["N", 0.8333, 0.5, 0.4307], ["N", 0.0, 0.8333, 0.4307], ["N", 1.0, 0.3333, 0.4307], ["Ga", 0.1667, 0.6667, 0.3928], ["Ga", 0.3333, 1.0, 0.3928], ["Ga", 0.1667, 0.1667, 0.3928], ["Ga", 0.3333, 0.5, 0.3928], ["Ga", 0.5, 0.8333, 0.3928], ["Ga", 0.5, 0.3333, 0.3928], ["Ga", 0.6667, 0.6667, 0.3928], ["Ga", 0.8333, 1.0, 0.3928], ["Ga", 0.6667, 0.1667, 0.3928], ["Ga", 0.8333, 0.5, 0.3928], ["Ga", 0.0, 0.8333, 0.3928], ["Ga", 1.0, 0.3333, 0.3928], ["N", 0.0, 0.5, 0.3804], ["N", 0.1667, 0.8333, 0.3804], ["N", 0.0, 0.0, 0.3804], ["N", 0.1667, 0.3333, 0.3804], ["N", 0.3333, 0.6667, 0.3804], ["N", 0.3333, 0.1667, 0.3804], ["N", 0.5, 0.5, 0.3804], ["N", 0.6667, 0.8333, 0.3804], ["N", 0.5, 0.0, 0.3804], ["N", 0.6667, 0.3333, 0.3804], ["N", 0.8333, 0.6667, 0.3804], ["N", 0.8333, 0.1667, 0.3804], ["Ga", 0.0, 0.5, 0.3424], ["Ga", 0.1667, 0.8333, 0.3424], ["Ga", 0.0, 0.0, 0.3424], ["Ga", 0.1667, 0.3333, 0.3424], ["Ga", 0.3333, 0.6667, 0.3424], ["Ga", 0.3333, 0.1667, 0.3424], ["Ga", 0.5, 0.5, 0.3424], ["Ga", 0.6667, 0.8333, 0.3424], ["Ga", 0.5, 0.0, 0.3424], ["Ga", 0.6667, 0.3333, 0.3424], ["Ga", 0.8333, 0.6667, 0.3424], ["Ga", 0.8333, 0.1667, 0.3424], ["N", 0.1667, 0.6667, 0.33], ["N", 0.3333, 1.0, 0.33], ["N", 0.1667, 0.1667, 0.33], ["N", 0.3333, 0.5, 0.33], ["N", 0.5, 0.8333, 0.33], ["N", 0.5, 0.3333, 0.33], ["N", 0.6667, 0.6667, 0.33], ["N", 0.8333, 1.0, 0.33], ["N", 0.6667, 0.1667, 0.33], ["N", 0.8333, 0.5, 0.33], ["N", 0.0, 0.8333, 0.33], ["N", 1.0, 0.3333, 0.33], ["H", 0.3333, 1.0, 0.3103], ["H", 0.1667, 0.1667, 0.3103], ["H", 0.3333, 0.5, 0.3103], ["H", 0.5, 0.8333, 0.3103], ["H", 0.6667, 0.6667, 0.3103], ["H", 0.6667, 0.1667, 0.3103], ["H", 0.8333, 0.5, 0.3103], ["H", 0.0, 0.8333, 0.3103], ["H", 1.0, 0.3333, 0.3103], ["Ga", 0.9989, 0.5014, 0.0003], ["Ga", 0.1699, 0.8322, 0.0004], ["Ga", 0.9982, 0.0014, 0.0012], ["Ga", 0.1655, 0.3324, 0.0003], ["Ga", 0.3347, 0.6666, 0.9994], ["Ga", 0.3306, 0.1637, 0.0], ["Ga", 0.4977, 0.4976, 0.0003], ["Ga", 0.6649, 0.8329, 0.9995], ["Ga", 0.4989, 0.9976, 0.9989], ["Ga", 0.6651, 0.3318, 1.0], ["Ga", 0.8302, 0.6633, 0.0001], ["Ga", 0.8317, 0.1665, 0.0001], ["N", 0.1683, 0.6654, 0.0125], ["N", 0.3349, 0.9993, 0.0124], ["N", 0.1659, 0.1662, 0.0129], ["N", 0.3324, 0.5003, 0.0124], ["N", 0.4997, 0.8328, 0.0121], ["N", 0.4981, 0.3311, 0.0124], ["N", 0.6656, 0.667, 0.0121], ["N", 0.8299, 0.9986, 0.0126], ["N", 0.6637, 0.1642, 0.0121], ["N", 0.8313, 0.4988, 0.0127], ["N", 0.9998, 0.8318, 0.0118], ["N", 0.9984, 0.3337, 0.0124], ["Ga", 0.1672, 0.6664, 0.0502], ["Ga", 0.3341, 0.0002, 0.0501], ["Ga", 0.167, 0.167, 0.0504], ["Ga", 0.3332, 0.5003, 0.0501], ["Ga", 0.5, 0.8335, 0.05], ["Ga", 0.4998, 0.333, 0.0501], ["Ga", 0.6666, 0.667, 0.05], ["Ga", 0.8324, 0.9998, 0.0503], ["Ga", 0.6659, 0.1661, 0.0499], ["Ga", 0.833, 0.4997, 0.0503], ["Ga", 0.0, 0.8329, 0.05], ["Ga", 0.9998, 0.3334, 0.0501], ["N", 0.0, 0.5, 0.0627], ["N", 0.1667, 0.8333, 0.0627], ["N", 0.0, 0.0, 0.0627], ["N", 0.1667, 0.3333, 0.0627], ["N", 0.3333, 0.6667, 0.0627], ["N", 0.3333, 0.1667, 0.0627], ["N", 0.5, 0.5, 0.0627], ["N", 0.6667, 0.8333, 0.0627], ["N", 0.5, 0.0, 0.0627], ["N", 0.6667, 0.3333, 0.0627], ["N", 0.8333, 0.6667, 0.0627], ["N", 0.8333, 0.1667, 0.0627], ["Ga", 0.0, 0.5, 0.1007], ["Ga", 0.1667, 0.8333, 0.1007], ["Ga", 0.0, 0.0, 0.1007], ["Ga", 0.1667, 0.3333, 0.1007], ["Ga", 0.3333, 0.6667, 0.1007], ["Ga", 0.3333, 0.1667, 0.1007], ["Ga", 0.5, 0.5, 0.1007], ["Ga", 0.6667, 0.8333, 0.1007], ["Ga", 0.5, 0.0, 0.1007], ["Ga", 0.6667, 0.3333, 0.1007], ["Ga", 0.8333, 0.6667, 0.1007], ["Ga", 0.8333, 0.1667, 0.1007], ["N", 0.1667, 0.6667, 0.1131], ["N", 0.3333, 1.0, 0.1131], ["N", 0.1667, 0.1667, 0.1131], ["N", 0.3333, 0.5, 0.1131], ["N", 0.5, 0.8333, 0.1131], ["N", 0.5, 0.3333, 0.1131], ["N", 0.6667, 0.6667, 0.1131], ["N", 0.8333, 1.0, 0.1131], ["N", 0.6667, 0.1667, 0.1131], ["N", 0.8333, 0.5, 0.1131], ["N", 0.0, 0.8333, 0.1131], ["N", 1.0, 0.3333, 0.1131], ["Ga", 0.1667, 0.6667, 0.151], ["Ga", 0.3333, 1.0, 0.151], ["Ga", 0.1667, 0.1667, 0.151], ["Ga", 0.3333, 0.5, 0.151], ["Ga", 0.5, 0.8333, 0.151], ["Ga", 0.5, 0.3333, 0.151], ["Ga", 0.6667, 0.6667, 0.151], ["Ga", 0.8333, 1.0, 0.151], ["Ga", 0.6667, 0.1667, 0.151], ["Ga", 0.8333, 0.5, 0.151], ["Ga", 0.0, 0.8333, 0.151], ["Ga", 1.0, 0.3333, 0.151], ["N", 0.0, 0.5, 0.1634], ["N", 0.1667, 0.8333, 0.1634], ["N", 0.0, 0.0, 0.1634], ["N", 0.1667, 0.3333, 0.1634], ["N", 0.3333, 0.6667, 0.1634], ["N", 0.3333, 0.1667, 0.1634], ["N", 0.5, 0.5, 0.1634], ["N", 0.6667, 0.8333, 0.1634], ["N", 0.5, 0.0, 0.1634], ["N", 0.6667, 0.3333, 0.1634], ["N", 0.8333, 0.6667, 0.1634], ["N", 0.8333, 0.1667, 0.1634], ["Ga", 0.0, 0.5, 0.2013], ["Ga", 0.1667, 0.8333, 0.2013], ["Ga", 0.0, 0.0, 0.2013], ["Ga", 0.1667, 0.3333, 0.2013], ["Ga", 0.3333, 0.6667, 0.2013], ["Ga", 0.3333, 0.1667, 0.2013], ["Ga", 0.5, 0.5, 0.2013], ["Ga", 0.6667, 0.8333, 0.2013], ["Ga", 0.5, 0.0, 0.2013], ["Ga", 0.6667, 0.3333, 0.2013], ["Ga", 0.8333, 0.6667, 0.2013], ["Ga", 0.8333, 0.1667, 0.2013], ["N", 0.1667, 0.6667, 0.2137], ["N", 0.3333, 1.0, 0.2137], ["N", 0.1667, 0.1667, 0.2137], ["N", 0.3333, 0.5, 0.2137], ["N", 0.5, 0.8333, 0.2137], ["N", 0.5, 0.3333, 0.2137], ["N", 0.6667, 0.6667, 0.2137], ["N", 0.8333, 1.0, 0.2137], ["N", 0.6667, 0.1667, 0.2137], ["N", 0.8333, 0.5, 0.2137], ["N", 0.0, 0.8333, 0.2137], ["N", 1.0, 0.3333, 0.2137], ["H", 0.3333, 1.0, 0.2335], ["H", 0.1667, 0.1667, 0.2335], ["H", 0.3333, 0.5, 0.2335], ["H", 0.5, 0.8333, 0.2335], ["H", 0.6667, 0.6667, 0.2335], ["H", 0.6667, 0.1667, 0.2335], ["H", 0.8333, 0.5, 0.2335], ["H", 0.0, 0.8333, 0.2335], ["H", 1.0, 0.3333, 0.2335], ["O", 0.6323, 0.8802, 0.5785], ["Ca", 0.5101, 0.6717, 0.6026], ["Ca", 0.4893, 0.322, 0.9425], ["O", 0.5003, 0.4919, 0.8588], ["O", 0.829, 0.1663, 0.9646], ["Ca", 0.3433, 0.6457, 0.8844], ["Ca", 0.1842, 0.3403, 0.6061], ["Hf", 0.0407, 0.9898, 0.8829], ["O", 0.3438, 0.8224, 0.9142], ["O", 0.989, 0.0008, 0.9656], ["Ca", 0.0117, 0.3246, 0.8849], ["Ca", 0.717, 0.9787, 0.8765], ["Ca", 0.5116, 0.0052, 0.6012], ["O", 0.6324, 0.2215, 0.726], ["O", 0.8349, 0.6783, 0.6837], ["Ca", 0.8404, 0.0037, 0.6023], ["Ca", 0.1662, 0.6629, 0.6022], ["Hf", 0.6893, 0.6056, 0.8746], ["Ca", 0.3281, 0.4906, 0.9394], ["Hf", 0.2493, 0.0621, 0.8313], ["Ca", 0.1727, 0.6621, 0.9401], ["O", 0.1974, 0.9896, 0.68], ["O", 0.1256, 0.9666, 0.9141], ["O", 0.8531, 0.3389, 0.6795], ["O", 0.8038, 0.2054, 0.8585], ["O", 0.964, 0.5508, 0.5786], ["O", 0.9154, 0.2073, 0.579], ["O", 0.0439, 0.7764, 0.6286], ["O", 0.0244, 0.6155, 0.8118], ["O", 0.4934, 0.1657, 0.9097], ["Ca", 0.3815, 0.9629, 0.8781], ["Ca", 0.106, 0.7814, 0.7071], ["O", 0.0588, 0.4413, 0.6265], ["O", 0.6537, 0.9849, 0.9166], ["O", 0.163, 0.4951, 0.9126], ["O", 0.9632, 0.0986, 0.9018], ["Ca", 0.6531, 0.6534, 0.942], ["Ca", 0.6869, 0.2849, 0.8823], ["O", 0.7114, 0.2999, 0.8061], ["Ca", 0.0065, 0.8371, 0.9491], ["Ca", 0.8969, 0.4092, 0.8314], ["O", 0.4944, 0.8655, 0.8588], ["O", 0.6316, 0.2555, 0.5796], ["O", 0.496, 0.4947, 0.965], ["Ca", 0.8469, 0.3432, 0.6017], ["O", 0.4967, 0.9832, 0.9625], ["Ca", 0.2892, 0.9403, 0.7788], ["O", 0.2902, 0.9134, 0.7345], ["O", 0.9743, 0.5527, 0.7291], ["Hf", 0.6216, 0.894, 0.6523], ["Ca", 0.3047, 0.8963, 0.6548], ["Ca", 0.5665, 0.0591, 0.8246], ["O", 0.998, 0.512, 0.9646], ["Ca", 0.058, 0.6041, 0.7692], ["Ca", 0.6764, 0.2055, 0.7667], ["Ca", 0.953, 0.5657, 0.653], ["Ca", 0.8232, 0.4886, 0.9403], ["O", 0.1673, 0.3587, 0.6781], ["Ca", 0.8437, 0.674, 0.6028], ["O", 0.3322, 0.9421, 0.8231], ["Ca", 0.5062, 0.3354, 0.6038], ["O", 0.836, 0.8193, 0.8723], ["O", 0.1372, 0.905, 0.8607], ["Ca", 0.2585, 0.7062, 0.8221], ["Ca", 0.9716, 0.9011, 0.6577], ["O", 0.8022, 0.987, 0.6755], ["Ca", 0.8323, 0.009, 0.9411], ["Ca", 0.0656, 0.4615, 0.7005], ["Ca", 0.6637, 0.1653, 0.9393], ["Ca", 0.3303, 0.9973, 0.9386], ["Ca", 0.6169, 0.55, 0.6574], ["O", 0.5234, 0.326, 0.6789], ["O", 0.3218, 0.1517, 0.9646], ["O", 0.5076, 0.6816, 0.9151], ["Ca", 0.7141, 0.7983, 0.7033], ["O", 0.1026, 0.9504, 0.8065], ["O", 0.2996, 0.2155, 0.5797], ["O", 0.7192, 0.8017, 0.629], ["O", 0.5419, 0.7101, 0.6736], ["Ca", 0.4561, 0.8504, 0.7498], ["O", 0.5881, 0.5416, 0.5793], ["Ca", 0.4152, 0.0992, 0.7064], ["O", 0.5325, 0.005, 0.675], ["O", 0.3929, 0.4474, 0.631], ["Ca", 0.1601, 0.164, 0.9409], ["O", 0.4111, 0.1023, 0.6267], ["O", 0.1758, 0.4969, 0.8499], ["O", 0.2754, 0.715, 0.7788], ["O", 0.2524, 0.8721, 0.5795], ["O", 0.4792, 0.1759, 0.8533], ["O", 0.7121, 0.0846, 0.6288], ["O", 0.1768, 0.8294, 0.9648], ["O", 0.3486, 0.6782, 0.963], ["Ca", 0.617, 0.2217, 0.653], ["Ca", 0.3074, 0.5722, 0.6581], ["Ca", 0.1792, 0.0072, 0.6042], ["O", 0.5202, 0.0133, 0.781], ["Ca", 0.3955, 0.2724, 0.8838], ["O", 0.3451, 0.2531, 0.8141], ["O", 0.0767, 0.1259, 0.6316], ["O", 0.6559, 0.8321, 0.9627], ["O", 0.8436, 0.3347, 0.9132], ["O", 0.1634, 0.6628, 0.677], ["Ca", 0.2827, 0.2414, 0.6623], ["Ca", 0.7134, 0.0945, 0.704], ["Ca", 0.7498, 0.4306, 0.7059], ["O", 0.1783, 0.1621, 0.8611], ["Hf", 0.501, 0.8314, 0.9381], ["O", 0.665, 0.3299, 0.9644], ["O", 0.2994, 0.5926, 0.5798], ["O", 0.6568, 0.9146, 0.73], ["O", 0.6851, 0.5213, 0.9078], ["Ca", 0.9747, 0.7596, 0.8312], ["O", 0.1629, 0.3308, 0.965], ["O", 0.431, 0.8024, 0.6302], ["Ca", 0.275, 0.3743, 0.8382], ["O", 0.7739, 0.523, 0.8529], ["Ca", 0.9627, 0.2296, 0.6551], ["Ca", 0.9988, 0.3436, 0.944], ["Ca", 0.5698, 0.3611, 0.8257], ["O", 0.8251, 0.6588, 0.9639], ["O", 0.7382, 0.4652, 0.6287], ["O", 0.9653, 0.9211, 0.5797], ["O", 0.3256, 0.3219, 0.9172]]}, "definitions": "The barrier for holes is the channel's valence edge less the insulator's, and that for electrons is the insulator's conduction edge less the channel's. By our own rule, the glass's valence edge passes over one filled level for every 20 anions, which in oxides usually puts it 0.2 to 0.7 eV under the highest, and with nitrogen can put it further. Its conduction edge passes over up to as many empty levels that are spread over fewer than ten atoms.", "run_times": ["r²SCAN and HSE06 on the channel's crystal (4 atoms): 11 s on 16 vCPUs (Intel Xeon).", "melt, quench and vibrations of the glass with PET-MAD, 6 runs (109 atoms): 2,020 to 2,781 s each on 4 vCPUs (AMD EPYC).", "r²SCAN relaxation of the glass in the DFT code, 6 runs (109 atoms): 121 to 894 s each on 16 vCPUs (AMD EPYC).", "levels of the glass in the DFT code, once with HSE06 and twice with dielectric-dependent PBE0, 6 runs (109 atoms): 330 to 530 s each on 16 vCPUs (AMD EPYC).", "melt and quench of the insulator on the channel with PET-MAD, 10 runs (292 atoms): 1,151 to 2,296 s each on 16 vCPUs (AMD EPYC).", "r²SCAN relaxation of the stack in the DFT code, 10 runs (382 atoms): 377 to 1,140 s each on 16 vCPUs (AMD EPYC, Intel Xeon)."]}